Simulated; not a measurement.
{"formula": "Mg2PdGa2", "space_group": "C2/m", "property": "orbital make-up of the electronic states", "method": {"name": "r²SCAN, with Löwdin's projections of the states", "program": "our DFT code", "known_error": "In our tests on 61 crystals, our DFT code and VASP agreed within 0.05 eV on a centre and 1 point on a share nine times in ten, but another choice of orbitals often changes a share by 10 to 60% of itself, and typically moves a centre by 0.1 eV, or by 0.3 for an early metal's d and 0.7 for a metal's p."}, "notes": ["Our DFT code projects the states on free atoms' orbitals, made orthogonal by Löwdin's method, and our own script averages over energy, so counts and shares are approximate.", "A shell's centre is the mean energy of the middle 80% of its filled states, over all its element's atoms, and its marks are the means around their 10% and 90% points. Its count includes its share of the bonds, so a formally empty shell has one too.", "Energies are from the Fermi level, and states are counted down to −12 eV, or −17 for Ga 4s and Ga 4p. A shell may have gaps between its marks, so its centre is a mean and needn't be a level. Weight in a distant band can pull a mark far out, and the centre too.", "Densities of states are of both spins, and are converged to about 5%, except beside narrow peaks and in dips. Those at the Fermi level are averaged over about 0.1 eV, so beside a steep edge they take in its tail.", "The rest of the states lies in shells that aren't named, such as most elements' outer s, or in no orbital, as between the atoms. Most metals' empty p shells aren't projected on, so their neighbours' counts and shares take in part of that weight."], "values": {"filled_shells": {"Pd 4d": {"electrons_per_atom": 9.4, "centre_eV": -3.68, "lower_mark_eV": -4.9, "upper_mark_eV": -2.3}, "Ga 4s": {"electrons_per_atom": 1.4, "centre_eV": -6.4, "lower_mark_eV": -8.9, "upper_mark_eV": -1.7}, "Ga 4p": {"electrons_per_atom": 2.8, "centre_eV": -2.86, "lower_mark_eV": -6.5, "upper_mark_eV": -0.5}}, "states_at_the_fermi_level_per_eV_per_atom": 0.31, "mean_states_per_eV_per_atom_in_ranges_from_the_fermi_level": {"−1.5 to 0 eV": 0.39, "−0.3 to 0 eV": 0.34, "0 to 0.3 eV": 0.3, "0 to 1.5 eV": 0.29}, "shares_at_the_fermi_level_percent": {"Ga 4p": 65, "Pd 4d": 9, "Ga 4s": 8, "the rest": 18}, "states_at_the_fermi_level_per_eV_per_atom_of_its_element": {"Pd 4d": 0.14, "Ga 4s": 0.064, "Ga 4p": 0.5}}, "structure": {"cell": {"a": 9.757, "b": 4.139, "c": 9.953, "beta": 114.69}, "sites": [["Mg", "4i", -0.0003, 0, 0.3256], ["Mg", "4i", 0.1857, 0, 0.1142], ["Pd", "4i", 0.2868, 0, 0.6689], ["Ga", "4i", 0.3533, 0, 0.4431], ["Ga", "4i", 0.465, 0, 0.1077]], "relaxed_in": "r²SCAN", "starting_structure": "a calculated one from the Alexandria database"}, "ground_state": {"method": "r²SCAN", "program": "our DFT code", "energy_above_hull_meV_per_atom": 28, "magnetic_order": "none"}, "notes_on_the_results": {"notes": ["Within 1.5 eV of the Fermi level the density of states, per eV and atom and averaged over about 0.1 eV, is highest (0.44) at −1.10 eV. Within 1.5 eV of the Fermi level it is lowest (0.26) at the upper end of that range."]}, "run_times": {"this_property": ["Our DFT code, r²SCAN single point with density of states (10 atoms, 10×10×10 k-mesh, 18×18×18 k-mesh for the density of states): 98 s on 16 vCPUs (AMD EPYC)."]}}